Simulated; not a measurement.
{"material": "amorphous Zn₀.₆Ba₀.₄O₁ on GaN", "family": "amorphous insulators on GaN and silicon carbide", "design": {"channel": "GaN", "host": "Zn", "guest": "Ba", "share": 0.4, "nitrogen": 0}, "what": "one cell of amorphous Zn₀.₆Ba₀.₄O₁", "formula": "Ba23Zn34O57", "method": "Quenched from the melt with the learned potential PET-MAD, which also gave the vibrations, and relaxed with its cell in r²SCAN (our DFT code). The gap with vibrations is from one snapshot, so its difference from the gap at rest is noisy. A gap is at Γ. It passes over one filled level for every 20 anions, and up to as many empty ones that are spread over fewer than ten atoms. The optical permittivity is from r²SCAN in VASP.", "check_against_measurements": {"summary": "Barriers for holes were compared with 18 photoemission values from three groups, mostly of simple oxides on GaN. A change of insulator within one group's values was 0.63 eV off, against 1.03 eV for predicting no change, but among the metal oxides alone it was hardly better than predicting no change. Barriers for electrons failed the same check (1.6 eV off, no better than no change), and oxynitrides, the interface's own dipole and the other properties are unchecked.", "properties": {"barrier for holes": {"bar": "missed, with an error in a change of 0.63 eV, where 0.5 was allowed and predicting no change gives 1.03", "least_change_taken_as_resolved": "0.65 eV"}}, "failed": {"barrier for electrons": "an error in a change of 1.63 eV, against a bar of 0.50 and 1.60 for predicting no change"}}, "known_limit": "Against 12 measured cases on GaN and SiC, ten of this method's conduction edges were within about 0.8 eV, as often high as low. MgO's was about 3 eV too low, and that of an oxide of Al and Ti 1.5 eV too high. So a change in the barrier for electrons between insulators was no better than predicting none.", "caveats": ["By our own rule, a cell is partly crystallised if its cations' strongest Bragg peak is over half a perfect crystal's. Glassy ones have 0.15 to 0.4 of it, and some lie between.", "The hybrid's gaps of these glasses can miss those of real films by about 2 eV either way. Silica's is 9.9 eV against a measured 8.9 (Afanas'ev and Stesmans, 2000), and MgO's barriers on GaN are 2.3 eV for holes and 0.1 for electrons, against a measured 1.2 and 2.8 (Supardan and colleagues, 2019)."], "quench_ps": 14.1, "partly_crystallised": false, "density_g_cm3": 4.995, "optical_permittivity_zz": 3.539, "gap_ev": {"r2scan": 2.08, "hse06": 3.162, "dielectric_dependent_pbe0": 4.179, "dielectric_dependent_pbe0_with_vibrations": 3.981}, "cations": {"Ba": {"anions_around": 5.696, "median_bond_angstrom": 2.716}, "Zn": {"anions_around": 3.382, "median_bond_angstrom": 1.918}}, "largest_force_left_ev_angstrom": 0.042, "structure_from_learned_potential": {"lattice_angstrom": [[12.871, 0.0, 0.0], [0.0, 12.871, 0.0], [0.0, 0.0, 12.871]], "sites_fractional": [["O", 0.0749, 0.6172, 0.3519], ["O", 0.4025, 0.0674, 0.2313], ["Zn", 0.7012, 0.298, 0.2278], ["O", 0.366, 0.5424, 0.1034], ["Ba", 0.3245, 0.318, 0.8242], ["Ba", 0.4772, 0.7677, 0.2855], ["Ba", 0.8013, 0.5242, 0.2485], ["Ba", 0.03, 0.4238, 0.7193], ["O", 0.2985, 0.974, 0.7834], ["Zn", 0.3569, 0.3862, 0.0746], ["O", 0.2328, 0.7378, 0.6875], ["Zn", 0.7335, 0.0269, 0.659], ["Zn", 0.2296, 0.9823, 0.4858], ["O", 0.9789, 0.4596, 0.1795], ["O", 0.9182, 0.7016, 0.2145], ["Zn", 0.1436, 0.2363, 0.0508], ["Ba", 0.4371, 0.0449, 0.6612], ["O", 0.9016, 0.3782, 0.9449], ["O", 0.3785, 0.7643, 0.889], ["Ba", 0.9135, 0.0504, 0.2306], ["O", 0.3581, 0.0512, 0.4762], ["Ba", 0.8133, 0.395, 0.5382], ["Zn", 0.603, 0.2485, 0.6365], ["Ba", 0.577, 0.4533, 0.7985], ["Zn", 0.6346, 0.6012, 0.4124], ["O", 0.3942, 0.3139, 0.2035], ["Ba", 0.1216, 0.8109, 0.2708], ["Zn", 0.297, 0.832, 0.7803], ["O", 0.4691, 0.3769, 0.9702], ["O", 0.6124, 0.9962, 0.58], ["Zn", 0.5514, 0.2601, 0.9903], ["O", 0.2709, 0.4552, 0.4304], ["O", 0.5045, 0.628, 0.71], ["Ba", 0.4301, 0.4859, 0.2996], ["O", 0.2259, 0.8442, 0.4426], ["O", 0.6967, 0.3985, 0.1241], ["O", 0.1712, 0.1, 0.9993], ["O", 0.8809, 0.9921, 0.6187], ["O", 0.5113, 0.5403, 0.4873], ["Zn", 0.8181, 0.6376, 0.5927], ["Zn", 0.0476, 0.022, 0.0154], ["Zn", 0.0274, 0.585, 0.4895], ["Zn", 0.911, 0.8155, 0.1169], ["Zn", 0.5464, 0.6686, 0.5852], ["O", 0.62, 0.177, 0.2334], ["O", 0.5723, 0.9478, 0.3555], ["Zn", 0.6041, 0.8855, 0.4926], ["O", 0.5695, 0.7822, 0.081], ["Zn", 0.169, 0.3824, 0.5187], ["O", 0.8072, 0.7795, 0.5711], ["Zn", 0.211, 0.5714, 0.3632], ["Ba", 0.317, 0.5524, 0.6172], ["Zn", 0.1706, 0.7754, 0.5531], ["O", 0.7885, 0.3268, 0.3421], ["O", 0.2185, 0.3874, 0.6601], ["O", 0.008, 0.8375, 0.7502], ["O", 0.714, 0.0429, 0.8085], ["Zn", 0.474, 0.193, 0.1765], ["Ba", 0.6753, 0.1422, 0.4239], ["O", 0.7, 0.517, 0.928], ["Zn", 0.0317, 0.5982, 0.1983], ["Ba", 0.6024, 0.9975, 0.151], ["O", 0.857, 0.536, 0.6845], ["Ba", 0.8723, 0.5926, 0.8845], ["O", 0.0162, 0.9258, 0.1205], ["O", 0.7429, 0.1857, 0.6205], ["O", 0.1445, 0.6581, 0.1246], ["Zn", 0.9651, 0.3587, 0.0747], ["O", 0.0233, 0.4407, 0.5119], ["O", 0.8293, 0.7625, 0.9951], ["O", 0.3187, 0.6531, 0.308], ["Zn", 0.7126, 0.7927, 0.0743], ["Ba", 0.5686, 0.5478, 0.0685], ["O", 0.6828, 0.263, 0.9155], ["O", 0.5858, 0.7444, 0.4708], ["Ba", 0.3308, 0.0096, 0.0416], ["O", 0.5113, 0.209, 0.7504], ["O", 0.5226, 0.2603, 0.4961], ["O", 0.9624, 0.9162, 0.3627], ["Zn", 0.2898, 0.6638, 0.1579], ["Ba", 0.3391, 0.2377, 0.3887], ["Ba", 0.8163, 0.7878, 0.365], ["Zn", 0.6227, 0.1528, 0.8294], ["Ba", 0.844, 0.9, 0.8544], ["Ba", 0.8661, 0.2028, 0.8424], ["Ba", 0.1021, 0.0219, 0.7569], ["O", 0.0422, 0.7031, 0.5771], ["O", 0.777, 0.5797, 0.4508], ["O", 0.64, 0.3935, 0.6283], ["Zn", 0.7513, 0.387, 0.9838], ["Ba", 0.1989, 0.5528, 0.964], ["O", 0.2249, 0.3472, 0.0006], ["O", 0.9968, 0.2124, 0.6709], ["Zn", 0.9278, 0.8365, 0.6261], ["O", 0.0179, 0.2297, 0.1319], ["O", 0.1546, 0.2511, 0.4452], ["Zn", 0.5416, 0.4036, 0.5187], ["Zn", 0.8853, 0.1486, 0.5912], ["O", 0.6029, 0.6034, 0.2675], ["Ba", 0.001, 0.3168, 0.3282], ["Zn", 0.4344, 0.7776, 0.022], ["O", 0.7765, 0.8979, 0.1699], ["O", 0.0697, 0.5886, 0.8209], ["Zn", 0.0751, 0.1797, 0.5424], ["Zn", 0.44, 0.0136, 0.361], ["O", 0.9318, 0.1448, 0.4456], ["O", 0.3419, 0.8096, 0.1301], ["Zn", 0.0803, 0.7052, 0.736], ["Zn", 0.4088, 0.6419, 0.8215], ["Zn", 0.9747, 0.9968, 0.4825], ["O", 0.3521, 0.5103, 0.8168], ["O", 0.4968, 0.1311, 0.0332], ["O", 0.959, 0.0444, 0.9019], ["O", 0.1093, 0.0299, 0.5533]]}, "structure_after_r2scan": {"lattice_angstrom": [[12.641, -0.218, 0.098], [-0.218, 12.995, 0.232], [0.098, 0.232, 12.746]], "sites_fractional": [["O", 0.0672, 0.6059, 0.3408], ["O", 0.3956, 0.0641, 0.2132], ["Zn", 0.7007, 0.2911, 0.2299], ["O", 0.376, 0.5505, 0.1071], ["Ba", 0.3434, 0.3291, 0.824], ["Ba", 0.4756, 0.7707, 0.2856], ["Ba", 0.8001, 0.5182, 0.2424], ["Ba", 0.0256, 0.4178, 0.7355], ["O", 0.29, 0.9698, 0.8146], ["Zn", 0.3613, 0.397, 0.0745], ["O", 0.2486, 0.7544, 0.6809], ["Zn", 0.6935, 0.0362, 0.6865], ["Zn", 0.2241, 0.987, 0.4827], ["O", 0.9767, 0.4532, 0.1738], ["O", 0.9189, 0.6956, 0.2045], ["Zn", 0.1485, 0.2422, 0.0437], ["Ba", 0.4198, 0.0471, 0.6673], ["O", 0.9188, 0.3651, 0.934], ["O", 0.375, 0.7443, 0.8912], ["Ba", 0.9094, 0.0447, 0.2247], ["O", 0.3541, 0.0614, 0.4725], ["Ba", 0.8103, 0.3819, 0.5394], ["Zn", 0.5955, 0.2479, 0.6531], ["Ba", 0.6089, 0.4732, 0.8002], ["Zn", 0.6345, 0.6009, 0.4139], ["O", 0.3977, 0.3182, 0.2024], ["Ba", 0.1318, 0.8097, 0.2576], ["Zn", 0.2979, 0.8315, 0.7926], ["O", 0.4785, 0.402, 0.9703], ["O", 0.5932, 0.9901, 0.5864], ["Zn", 0.5766, 0.3035, 0.0187], ["O", 0.2647, 0.4455, 0.4251], ["O", 0.5761, 0.6718, 0.7329], ["Ba", 0.4322, 0.4882, 0.3004], ["O", 0.2405, 0.8572, 0.4269], ["O", 0.6828, 0.3798, 0.1125], ["O", 0.1681, 0.1121, 0.9819], ["O", 0.8445, 0.9845, 0.6686], ["O", 0.5104, 0.5475, 0.5038], ["Zn", 0.826, 0.6232, 0.5872], ["Zn", 0.0431, 0.0326, 0.0124], ["Zn", 0.0299, 0.564, 0.4823], ["Zn", 0.9223, 0.8129, 0.1077], ["Zn", 0.57, 0.6733, 0.5922], ["O", 0.6109, 0.1733, 0.2376], ["O", 0.5568, 0.9517, 0.354], ["Zn", 0.5905, 0.8886, 0.4901], ["O", 0.5658, 0.7881, 0.0823], ["Zn", 0.1627, 0.3717, 0.5235], ["O", 0.8257, 0.7638, 0.5577], ["Zn", 0.2041, 0.5607, 0.3577], ["Ba", 0.302, 0.5541, 0.6101], ["Zn", 0.195, 0.7712, 0.5358], ["O", 0.7896, 0.3248, 0.3399], ["O", 0.2154, 0.38, 0.664], ["O", 0.9958, 0.8148, 0.7481], ["O", 0.6724, 0.0493, 0.8364], ["Zn", 0.4674, 0.1962, 0.1694], ["Ba", 0.6632, 0.1396, 0.4316], ["O", 0.7327, 0.5296, 0.9434], ["Zn", 0.0319, 0.5935, 0.1855], ["Ba", 0.5965, 0.005, 0.1458], ["O", 0.8554, 0.5254, 0.6886], ["Ba", 0.8924, 0.623, 0.8739], ["O", 0.0235, 0.9259, 0.1167], ["O", 0.7335, 0.1812, 0.6282], ["O", 0.1478, 0.6561, 0.1088], ["Zn", 0.9755, 0.3548, 0.0688], ["O", 0.0151, 0.4213, 0.5121], ["O", 0.8246, 0.7659, 0.0016], ["O", 0.3153, 0.6508, 0.3088], ["Zn", 0.7125, 0.7974, 0.0916], ["Ba", 0.5787, 0.564, 0.062], ["O", 0.6819, 0.2857, 0.9039], ["O", 0.594, 0.7476, 0.4655], ["Ba", 0.3249, 0.0144, 0.0224], ["O", 0.4935, 0.202, 0.7583], ["O", 0.5163, 0.2673, 0.5029], ["O", 0.9769, 0.9101, 0.3532], ["Zn", 0.29, 0.6616, 0.1566], ["Ba", 0.339, 0.2457, 0.393], ["Ba", 0.8216, 0.7796, 0.3592], ["Zn", 0.5832, 0.1604, 0.8768], ["Ba", 0.8033, 0.9057, 0.8632], ["Ba", 0.8458, 0.1938, 0.8376], ["Ba", 0.085, 0.0026, 0.7665], ["O", 0.1047, 0.6554, 0.5689], ["O", 0.7778, 0.5703, 0.4475], ["O", 0.6367, 0.3909, 0.6355], ["Zn", 0.7733, 0.3925, 0.9768], ["Ba", 0.2258, 0.5675, 0.946], ["O", 0.2309, 0.3588, 0.9986], ["O", 0.9829, 0.1932, 0.6747], ["Zn", 0.901, 0.8503, 0.6399], ["O", 0.0224, 0.2245, 0.1324], ["O", 0.1481, 0.2392, 0.4508], ["Zn", 0.5345, 0.4077, 0.5297], ["Zn", 0.8724, 0.1194, 0.5935], ["O", 0.6062, 0.6048, 0.2666], ["Ba", 0.0001, 0.3099, 0.3249], ["Zn", 0.4295, 0.7782, 0.0218], ["O", 0.7719, 0.9023, 0.1788], ["O", 0.0848, 0.5858, 0.8119], ["Zn", 0.0746, 0.1777, 0.5617], ["Zn", 0.4237, 0.017, 0.3504], ["O", 0.902, 0.1167, 0.4427], ["O", 0.3356, 0.8149, 0.1286], ["Zn", 0.0923, 0.7027, 0.7183], ["Zn", 0.4437, 0.6558, 0.8], ["Zn", 0.9912, 0.9985, 0.4608], ["O", 0.3826, 0.5238, 0.7868], ["O", 0.5092, 0.156, 0.0195], ["O", 0.9393, 0.0362, 0.9092], ["O", 0.1027, 0.0241, 0.5587]]}, "run_times": ["r²SCAN and HSE06 on the channel's crystal in our DFT code (4 atoms): 11 s on 16 vCPUs (Intel Xeon).", "melt, quench and vibrations of the glass with PET-MAD, 6 runs (114 atoms): 1,185 to 1,468 s each on 4 vCPUs (AMD EPYC, Intel Xeon).", "r²SCAN relaxation of the glass in our DFT code, 6 runs (114 atoms): 325 to 1,140 s each on 16 vCPUs (Intel Xeon).", "levels of the glass in our DFT code, once with HSE06 and twice with dielectric-dependent PBE0, 6 runs (114 atoms): 638 to 1,813 s each on 16 vCPUs (Intel Xeon).", "melt and quench of the insulator on the channel with PET-MAD, 10 runs (297 atoms): 669 to 1,508 s each on 16 vCPUs (AMD EPYC, Intel Xeon).", "r²SCAN relaxation of the stack in our DFT code, 10 runs (387 atoms): 534 to 1,315 s each on 16 vCPUs (Intel Xeon)."]}